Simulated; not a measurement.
{"formula": "La8CoRuRh2", "space_group": "P2/m", "property": "electric field gradients and quadrupole couplings", "method": {"name": "r²SCAN", "program": "dft", "known_error": "In our tests on 74 crystals, 83 quadrupole couplings of various elements lay typically 10% from the measured ones, and within 25% four times in five, though small ones can be far off."}, "notes": ["The gradients are for atoms at rest. Vzz is the tensor's principal value of largest size. A coupling is the size of eQVzz/h, for the isotope's tabulated quadrupole moment Q (Stone, IAEA, INDC(NDS)-0833, 2021). A site's number counts its element's sites in the structure's order.", "The remaining notes are on the crystal's structure and ground state.", "r²SCAN puts the magnetic metals Cr, Fe and Co too low in energy beside many of their compounds, so one that has been made can seem unstable, most of all where that element is among its competing phases."], "caution": "Some of these results are doubtful; see the notes after them.", "structure": {"cell": {"a": 6.724, "b": 8.476, "c": 6.755, "beta": 89.74}, "sites": [["La", "2m", 0.2807, 0, 0.3194], ["La", "2n", 0.2807, 0.5, 0.3218], ["La", "4o", 0.2079, 0.2446, 0.8272], ["Co", "1a", 0, 0, 0], ["Ru", "1b", 0, 0.5, 0], ["Rh", "2l", 0.5, 0.2483, 0.5]], "relaxed_in": "r²SCAN", "starting_structure": "a calculated one from the Alexandria database"}, "values": {"sites": {"La1": {"Vzz_1e21_V_per_m2": 3.71, "asymmetry": 0.15, "isotope": "139La", "quadrupole_coupling_size_MHz": 18.5, "highest_NQR_line_MHz": 3.95}, "La2": {"Vzz_1e21_V_per_m2": 3.53, "asymmetry": 0.8, "isotope": "139La", "quadrupole_coupling_size_MHz": 17.6, "highest_NQR_line_MHz": 3.52}, "La3": {"Vzz_1e21_V_per_m2": -2.59, "asymmetry": 0.83, "isotope": "139La", "quadrupole_coupling_size_MHz": 12.9, "highest_NQR_line_MHz": 2.56}, "Co": {"Vzz_1e21_V_per_m2": 2.34, "asymmetry": 0.75, "Vzz_axis": "along b", "isotope": "59Co", "quadrupole_coupling_size_MHz": 23.8, "highest_NQR_line_MHz": 4.79}, "Ru": {"Vzz_1e21_V_per_m2": 4.03, "asymmetry": 0.32, "isotope": "101Ru", "quadrupole_coupling_size_MHz": 44.8, "highest_NQR_line_MHz": 13.2}, "Rh": {"Vzz_1e21_V_per_m2": 3.77, "asymmetry": 0.9}}}, "ground_state": {"method": "r²SCAN", "program": "dft", "energy_above_hull_meV_per_atom": 51, "magnetic_order": "none"}, "notes_on_the_results": {"notes": ["By Löwdin's projections, Co's d orbitals hold 8.01 electrons, and dxy + dx²−y² − (dxz + dyz)/2 − dz² is −0.03, with z along the axis of Vzz. These counts move charge from anions to cations, so they compare only between sites with like neighbours, and to about 0.03 electron. A positive imbalance makes Vzz more positive, but uneven p orbitals, which aren't counted, often outweigh it.", "At La1, La2, La3, Ru and Rh, a coarser mesh of k-points may change the gradient by up to a quarter, or by 0.04 × 10²¹ V/m² where it is small.", "Where the asymmetry is near 1, Vzz's sign and axis say little."]}, "run_times": {"this_property": ["r²SCAN single point with electric field gradients, 2 runs (12 atoms): 18 s (240 k-points) and 23 s (490 k-points) on 16 vCPUs (AMD EPYC).", "r²SCAN single point (12 atoms, 240 k-points): 31 s on 16 vCPUs (AMD EPYC).", "Together these used 19 vCPU-minutes."]}}